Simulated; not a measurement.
{"formula": "Sr4Sb6O19", "space_group": "I23", "property": "Mössbauer parameters", "of": {"nucleus": "121Sb"}, "method": {"name": "r²SCAN", "program": "dft", "known_error": "In our tests its isomer shifts missed 16 measured ones by 0.5 mm/s on average, and its quadrupole couplings missed 83 measured ones of various elements, three of them Sb's, by 10% in the median."}, "notes": ["The parameters are for atoms at rest. Velocities are for the γ ray of 37.13 keV. The coupling is eQVzz, for the ground level's tabulated quadrupole moment Q of −543 mb (Stone, IAEA, INDC(NDS)-0833, 2021).", "The isomer shift is against InSb, from the density at the nucleus by a straight line that is fitted to the measured shifts of 16 sites. In our tests that line put InSb itself at +0.47 mm/s, and not at zero. How well it ranks similar crystals hasn't been tested.", "Spin–orbit coupling is left out, which can move the gradients at and beside Sb. In our tests it moved some heavy elements' by next to nothing, and Bi's in Bi₂Se₃ by over half.", "The remaining notes are on the crystal's structure and ground state.", "The gap in r²SCAN is typically 20 to 30% too narrow, by our tests."], "structure": {"cell": {"a": 9.382}, "sites": [["Sr", "8c", 0.147, 0.147, 0.147], ["Sb", "12e", 0.162, 0.5, 0], ["O", "2a", 0, 0, 0], ["O", "12d", 0.3599, 0, 0], ["O", "24f", 0.0108, 0.2885, 0.6657]], "relaxed_in": "r²SCAN", "starting_structure": "a calculated one from the Alexandria database"}, "values": {"sites": {"Sb": {"isomer_shift_mm_per_s": 8.28, "quadrupole_coupling_mm_per_s": -0.95, "Vzz_1e21_V_per_m2": 2.17, "asymmetry": 0.13, "Vzz_axis": "along ⟨100⟩ (towards a neighbouring O)"}}}, "ground_state": {"method": "r²SCAN", "program": "dft", "energy_above_hull_meV_per_atom": 32, "magnetic_order": "none"}, "notes_on_the_results": {"notes": ["By Löwdin's projections, Sb's valence shell holds 0.96 s and 1.76 p electrons, of which the p orbital along the axis of Vzz holds 0.59 electrons, and the two across it 0.59 each on average. These counts move charge from anions to cations, so they compare only between sites with like neighbours, and to about 0.03 electron. In our tests an imbalance of under 0.2 electron followed the gradient poorly. In a few test crystals an s electron was worth about −19 mm/s of shift, and a p electron +1."]}, "run_times": {"this_property": ["r²SCAN single point with electric field gradients (29 atoms, 5×5×5 k-mesh): 26 s on 4 vCPUs (AMD EPYC).", "r²SCAN single point (29 atoms, 5×5×5 k-mesh): 40 s on 4 vCPUs (Intel Xeon).", "Together these used 4.4 vCPU-minutes."]}}